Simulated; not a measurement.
{"formula": "GdCu(SeO3)2Cl", "space_group": "P-1", "property": "orbital make-up of the electronic states", "method": {"name": "r²SCAN+U (U = 3 eV on Cu), with Löwdin's projections of the states", "program": "our DFT code", "known_error": "In our tests on eleven compounds of Cr to Ni, VASP's U, which acts on other orbitals than our DFT code's, gave the d states 1 to 9 points more of the valence edge, in one made the lowest empty state another band's, and moved the d states' centre up by up to 0.4 eV and the anion's p down by up to 0.6 in the five where those were compared, while another choice of orbitals often changes a share by 10 to 60% of itself."}, "notes": ["Our DFT code projects the states on free atoms' orbitals, made orthogonal by Löwdin's method, and our own script averages over energy, so counts and shares are approximate.", "A shell's centre is the mean energy of the middle 80% of its filled states, over all its element's atoms, and its marks are the means around their 10% and 90% points. Its count includes its share of the bonds, so a formally empty shell has one too.", "What a shell has below the lowest energy that is counted, as in the 2s bands of N, O and F, is left out, so its count can be short.", "r²SCAN puts Gd's filled 4f states about 3 eV too high, and its empty ones too low.", "Energies are from the valence-band top, and states are counted down to −12 eV. A shell may have gaps between its marks, so its centre is a mean and needn't be a level. Weight in a distant band can pull a mark far out, and the centre too.", "The U lowers the filled states of the shell that it acts on and raises the empty ones, so these figures depend on its size.", "The shares of the highest filled and the lowest empty state are means over any states that are degenerate with them. Those within 0.3 eV can differ, since a flatter band nearby can outweigh that state.", "The rest of the states lies in shells that aren't named, such as most elements' outer s, or in no orbital, as between the atoms. Most metals' empty p shells aren't projected on, so their neighbours' counts and shares take in part of that weight.", "The d shell of Gd is wide enough to take in part of the neighbours' states, so its weight in the filled states can be too high.", "These states are calculated without spin–orbit coupling, which would split Gd 4f and Se 4p.", "The remaining notes are on the crystal's structure and ground state.", "In our tests on ten oxides and oxychlorides of divalent Cu, the gap in r²SCAN with a U missed measured ones by 0.4 eV on average, and was from 1.0 too narrow to 0.4 too wide.", "r²SCAN+U can choose the wrong magnetic order, or give one to a crystal that really has none."], "caution": "The crystal's structure or ground state is in some doubt; see the notes after the results.", "values": {"filled_shells": {"Gd 5d": {"electrons_per_atom": 1.1, "centre_eV": -3.14, "lower_mark_eV": -6.2, "upper_mark_eV": -1.1}, "Gd 4f": {"electrons_per_atom": 7.1, "centre_eV": -2.93, "lower_mark_eV": -3.2, "upper_mark_eV": -2.5}, "Cu 3d": {"electrons_per_atom": 9.2, "centre_eV": -3.16, "lower_mark_eV": -5.1, "upper_mark_eV": -1.3}, "Se 4p": {"electrons_per_atom": 2.1, "centre_eV": -4.78, "lower_mark_eV": -6.4, "upper_mark_eV": -1.2}, "Cl 3p": {"electrons_per_atom": 5.5, "centre_eV": -1.68, "lower_mark_eV": -3.5, "upper_mark_eV": -0.5}, "O 2p": {"electrons_per_atom": 4.9, "centre_eV": -2.74, "lower_mark_eV": -6.2, "upper_mark_eV": -0.7}}, "shares_within_0.3_eV_of_the_valence_band_top_percent": {"O 2p": 54, "Cl 3p": 20, "Cu 3d": 13, "Se 4p": 5, "Gd 5d": 1, "the rest": 6}, "shares_within_0.3_eV_of_the_conduction_band_bottom_percent": {"Cu 3d": 63, "O 2p": 20, "Cl 3p": 8, "Se 4p": 2, "Gd 5d": 1, "the rest": 5}, "shares_of_the_highest_filled_state_percent": {"O 2p": 57, "Cl 3p": 17, "Cu 3d": 12, "Se 4p": 6, "the rest": 7}, "shares_of_the_lowest_empty_state_percent": {"Cu 3d": 64, "O 2p": 19, "Cl 3p": 9, "Se 4p": 3, "the rest": 5}}, "structure": {"cell": {"a": 7.05, "b": 9.174, "c": 12.031, "alpha": 70.33, "beta": 72.88, "gamma": 70.58}, "sites": [["Gd", "2i", 0.2338, 0.1129, 0.4298], ["Gd", "2i", 0.2476, 0.4161, 0.086], ["Cu", "2i", 0.0745, 0.6494, 0.3465], ["Cu", "2i", 0.4202, 0.8756, 0.1612], ["Se", "2i", 0.0329, 0.9073, 0.7476], ["Se", "2i", 0.0842, 0.2351, 0.9037], ["Se", "2i", 0.4429, 0.2348, 0.592], ["Se", "2i", 0.4717, 0.5641, 0.7478], ["Cl", "2i", 0.1061, 0.6206, 0.5388], ["Cl", "2i", 0.4374, 0.8547, 0.9681], ["O", "2i", 0.0167, 0.3521, 0.0016], ["O", "2i", 0.0088, 0.0003, 0.6017], ["O", "2i", 0.0673, 0.622, 0.1926], ["O", "2i", 0.111, 0.2196, 0.2356], ["O", "2i", 0.1277, 0.9605, 0.1746], ["O", "2i", 0.2021, 0.206, 0.6184], ["O", "2i", 0.3133, 0.2718, 0.8267], ["O", "2i", 0.3595, 0.3246, 0.2787], ["O", "2i", 0.3697, 0.596, 0.3018], ["O", "2i", 0.4366, 0.9274, 0.3067], ["O", "2i", 0.4564, 0.8557, 0.5236], ["O", "2i", 0.4563, 0.5074, 0.9006]], "relaxed_in": "r²SCAN+U (U = 3 eV on Cu)", "starting_structure": "a measured one from the Crystallography Open Database"}, "ground_state": {"method": "r²SCAN+U", "program": "our DFT code", "energy_above_hull_meV_per_atom": 1, "magnetic_order": "ferrimagnetic", "kind_of_order_is_decided_in_this_method": false}, "notes_on_the_results": {"notes": ["The remaining notes are on the crystal's structure and ground state.", "The magnetic order is undecided, since the lowest states are too close to rank with confidence. Its opposed Gd and Cu moments are equal, as in an antiferromagnet, and it counts as ferrimagnetic only because no symmetry relates their sites.", "The electrons with a U may settle in several states, and this is the lowest that a search found in this cell."]}, "run_times": {"this_property": ["Our DFT code, r²SCAN+U single point with density of states (44 atoms, 36 k-points, 315-point k-mesh for the density of states, spin-polarised): 11 min on 16 vCPUs (AMD EPYC)."]}}